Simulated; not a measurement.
{"formula": "TaCoRu2", "space_group": "P4/mmm", "property": "relaxed structure and formation energy", "method": {"name": "r²SCAN", "program": "dft", "known_error": "On magnetic metals in our tests, it missed measured formation enthalpies by 0.08 eV per atom and volumes by 2% on average. Its competing phases and elements may have used any of our builds. Put on one zero, their energies agreed within 0.13 meV per atom in nine of ten, but about one magnetic run in fifty ended in another state."}, "notes": ["A learned potential took the relaxation's first steps, and DFT finished it. No distortion of lower symmetry was looked for, except any that an order of spins or orbitals brings, so the crystal may be unstable against one.", "The values with spin–orbit coupling rest on a further run, with no atom moved and the spins started along c. All the others leave it out.", "The hull is built from a list of measured and predicted phases of these elements, in the same method. Most of those were relaxed by a learned potential and then loosely by DFT, which in a few left the potential's cell as it was.", "In our tests the cohesive energies of 22 transition metals missed by 0.4 eV per atom on average, and a compound carries its elements' errors in proportion.", "The states at the Fermi level are averaged over about 0.1 eV.", "The formation energy is relative to bcc Ta, ferromagnetic fcc Co (lower in r²SCAN than its usual form) and hcp Ru.", "r²SCAN puts the magnetic metals Cr, Fe and Co too low in energy beside many of their compounds, so one that has been made can seem unstable, most of all where that element is among its competing phases. In our tests, the formation energies of CoSb, Co₂P, Zr₂Co, HfCo₂, FeGe, FeSi and Cr₃Si lay about 0.1 to 0.2 eV per atom above measured ones, but those of Pt's alloys with Cr or Fe (CrPt₃, FePt, FePt₃ and Fe₃Pt) lay about as far below.", "r²SCAN can give a metal moments that are too large, or that the real one lacks, and can choose the wrong order."], "caution": "Some of these results are doubtful; see the notes after them.", "structure": {"cell": {"a": 3.845, "c": 3.732}, "sites": [["Ta", "1a", 0, 0, 0], ["Co", "1c", 0.5, 0.5, 0], ["Ru", "2e", 0, 0.5, 0.5]], "relaxed_in": "r²SCAN", "before_relaxation": {"source": "a calculated one from the Alexandria database", "space_group": "P4/mmm", "cell": {"a": 3.82, "c": 3.834}, "sites": [["Ta", "1a", 0, 0, 0], ["Co", "1c", 0.5, 0.5, 0], ["Ru", "2e", 0, 0.5, 0.5]]}}, "values": {"formation_energy_eV_per_atom": -0.169, "energy_above_hull_meV_per_atom": 98, "cohesive_energy_eV_per_atom": 6.49, "band_gap_eV": 0.0, "states_at_fermi_level_per_eV_per_atom": 0.92, "unenhanced_sommerfeld_coefficient_mJ_per_K2_per_mol_of_atoms": 2.16, "density_g_per_cm3": 13.3, "volume_Å3_per_atom": 13.79, "magnetic_order": "antiferromagnetic", "kind_of_order_is_decided_in_this_method": true, "net_moment_μB_per_formula_unit": 0.0, "formation_energy_with_spin_orbit_eV_per_atom": -0.173, "band_gap_with_spin_orbit_eV": 0.0, "states_at_fermi_level_with_spin_orbit_per_eV_per_atom": 0.92, "dimensions_of_bonding": 3, "is_polar": false, "nearest_neighbours_Å": {"Co–Ru": 2.68, "Ta–Ru": 2.68}, "neighbours": {"Ta": "8 Ru at 2.68 Å and 4 Co at 2.72 Å [cuboctahedron]", "Co": "8 Ru at 2.68 Å and 4 Ta at 2.72 Å [cuboctahedron]", "Ru": "4 Ta at 2.68 Å, 4 Co at 2.68 Å and 4 Ru at 2.72 Å [cuboctahedron]"}, "shortest_distances_of_other_pairs_Å": {"Ta–Ta": 3.73, "Co–Co": 3.73}, "lowest_mixture_of_other_formulas": [{"formula": "Ta3Ru5", "space_group": "Pbam", "share_of_atoms": 0.667, "formation_energy_eV_per_atom": -0.401, "structure_is_by_analogy": true}, {"formula": "Co", "share_of_atoms": 0.25}, {"formula": "Ru", "share_of_atoms": 0.083}], "energy_above_that_mixture_meV_per_atom": 98}, "notes_on_the_results": {"notes": ["Another structure of this formula, one built by analogy with a form of TaFeRu₂, in space group Fm-3m, lies 46 meV per atom above the crystal.", "In its magnetic order, a distortion strains the crystal by up to 0.5%, which is averaged out in the structure that is given."]}, "run_times": {"relaxation_and_ground_state": ["The learned potential PET-OMat, first guess at the structure, which DFT may not use (4 atoms): 9 s on 4 vCPUs (AMD EPYC).", "r²SCAN single point, 10 runs: from 7 s (4 atoms, 150 k-points, spin-polarised) to 35 s (8 atoms, 384 k-points, spin-polarised, light settings) on 4 vCPUs, summing to 2.9 min.", "r²SCAN single point, 3 runs (spin-polarised): from 15 s (16 atoms, 192 k-points, light settings) to 39 s (8 atoms, 1,872 k-points) on 16 vCPUs (AMD EPYC), summing to 74 s.", "r²SCAN relaxation (4 atoms, 686 k-points, spin-polarised, 9 steps): 29 s on 4 vCPUs (AMD EPYC).", "r²SCAN relaxation, 4 runs (spin-polarised): from 16 s (8 atoms, 320 k-points, 5 steps) to 43 s (8 atoms, 1,872 k-points, 4 steps) on 16 vCPUs (AMD EPYC), summing to 98 s.", "r²SCAN single point with band energies (8 atoms, 1,872 k-points, bands at 304 k-points, spin-polarised): 35 s on 16 vCPUs (AMD EPYC).", "r²SCAN single point with density of states (8 atoms, 160 k-points, 1,280-point k-mesh for the density of states, spin-polarised): 14 s on 16 vCPUs (AMD EPYC).", "r²SCAN+SOC single point with density of states (8 atoms, 160 k-points, 1,280-point k-mesh for the density of states): 38 s on 16 vCPUs (AMD EPYC).", "Together these used 83 vCPU-minutes."]}}